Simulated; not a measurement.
{"material": "amorphous Ta₆₀Si₄₀", "nominal_atomic_percent": {"Si": 40, "Ta": 60}, "how_its_cells_were_made": "The learned potential PET-MAD-S 1.6 cooled 6 melts of about 100 atoms (starting temperature 2900 to 3500 K) at 31 to 38 K/ps, with its pressure corrected to DFT's, to 45% of their starting temperature, and then to 300 K in a few ps. VASP, in r²SCAN at one k-point, without spin, then relaxed each glass's atoms and volume at 0 K. So fast a quench leaves more disorder than a real glass has, and the composition may really crystallise or unmix.", "cell": "Number 3 of 6. One cell's values scatter about the glass's.", "atoms_in_the_cell": {"Si": 40, "Ta": 60}, "structure": {"method": "A learned potential's quench, relaxed in r²SCAN by VASP.", "cubic_cell_side_angstrom": 11.758, "positions_angstrom": {"Si": [[0.42, 0.67, 11.38], [9.99, 6.25, 8.13], [6.3, 10.98, 4.08], [0.59, 3.96, 6.13], [7.46, 9.93, 10.6], [0.86, 8.71, 6.48], [1.86, 2.38, 7.54], [8.22, 5.46, 1.09], [0.17, 9.04, 9.02], [9.43, 4.33, 3.31], [7.89, 7.88, 3.13], [7.56, 6.3, 8.93], [6.89, 1.72, 6.96], [10.75, 8.25, 5.1], [0.22, 0.7, 8.69], [6.48, 6.61, 6.74], [4.41, 8.6, 7.31], [2.31, 7.92, 10.93], [4.26, 8.18, 2.92], [9.3, 2.37, 1.55], [0.93, 5.93, 2.25], [5.31, 4.45, 4.2], [5.26, 11.35, 11.44], [0.41, 4.11, 10.73], [2.93, 0.64, 5.67], [3.76, 6.21, 6.13], [7.8, 11.1, 2.03], [9.82, 0.31, 5.5], [11.11, 9.45, 2.61], [3.82, 0.14, 9.54], [4.41, 4.64, 1.1], [4.21, 2.7, 2.43], [0.4, 6.04, 7.43], [7.94, 3.24, 11.61], [4.57, 3.9, 9.29], [10.05, 6.96, 0.16], [8.65, 10.35, 8.46], [7.36, 3.2, 4.99], [11.17, 1.21, 3.63], [0.2, 2.07, 1.54]], "Ta": [[11.1, 3.6, 8.31], [5.56, 4.21, 6.79], [0.24, 3.79, 3.66], [10.33, 10.94, 10.28], [5.27, 1.63, 4.75], [8.99, 9.21, 0.86], [6.07, 8.58, 4.98], [5.51, 0.53, 1.99], [6.83, 3.34, 2.24], [1.23, 6.4, 5.03], [6.43, 0.03, 9.05], [9.52, 8.24, 9.65], [10.28, 5.66, 5.65], [1.75, 10.59, 10.3], [2.87, 5.28, 10.71], [0.01, 8.96, 0.14], [9.91, 2.88, 5.46], [4.43, 7.2, 0.41], [7.75, 0.67, 11.59], [8.73, 8.06, 6.65], [3.4, 9.8, 0.79], [2.06, 3.78, 1.21], [3.72, 10.74, 3.56], [2.15, 2.28, 10.02], [10.24, 2.21, 10.67], [10.74, 4.5, 1.08], [2.25, 10.64, 7.55], [4.34, 1.86, 7.79], [0.21, 6.56, 9.94], [4.93, 11.01, 6.66], [5.02, 2.32, 11.28], [6.06, 6.28, 2.36], [4.54, 9.31, 9.94], [3.04, 8.65, 5.19], [9.34, 1.1, 8.12], [1.71, 8.34, 2.69], [2.51, 4.75, 7.94], [4.88, 6.49, 8.98], [7.63, 10.99, 6.28], [0.36, 1.24, 6.04], [6.16, 9.25, 1.56], [3.26, 5.76, 3.23], [9.04, 9.97, 4.06], [8.37, 4.31, 7.35], [6.15, 4.98, 11.11], [3.02, 3.55, 5.3], [1.15, 11.2, 1.93], [10.73, 10.3, 7.03], [7.63, 5.7, 4.57], [2.16, 1.53, 3.42], [10.38, 6.94, 2.85], [8.22, 1.18, 3.63], [6.7, 8.77, 8.32], [2.94, 0.94, 0.63], [0.59, 10.62, 4.61], [7.05, 2.85, 9.27], [2.31, 7.6, 8.24], [10.23, 11.72, 1.42], [7.19, 7.47, 11.17], [9.35, 5.03, 10.32]]}}, "density": {"method": "The volume that VASP's r²SCAN gave after the learned potential's quench.", "known_error": "Against 31 measured amorphous metals it was 3% high on average, and its root-mean-square error in a change was 9%.", "g_per_cm3": 12.2}, "resistivity": {"method": "Calculated by the Kubo–Greenwood formula, in r²SCAN without spin, by our plane-wave PAW DFT code, at 500 eV on a shifted 3×3×3 mesh. The formula's delta function is broadened to a half-width of 0.1 eV at 1/e of its height. The conductivity is averaged over the axes. The structure is VASP's relaxed one, with no thermal motion, so the temperature enters only by the Fermi function. Spin–orbit coupling, localisation beyond the cell, and a real sample's impurities, voids and surfaces are left out.", "known_error": "It narrowly missed our bar on 93 measured amorphous metals with under 40% of Mn, Fe and Co. It was about 10% low on average, and the root-mean-square error of the logarithm was 26% (32% among films), against 53% for one constant. By a split made afterwards, the 71 that are based on transition metals give 21% against 28%, with 83% of clearly different pairs in the right order, where our bar is 85%. All ten that measure over 300 µΩ cm came out at 0.4 to 0.7 of that. Only one of the 93 held nitrogen, and none was a boride or phosphide of an early transition metal.", "cautions": ["Some of these results are doubtful; see the notes after them."], "at_300_k_microohm_cm": 199.0, "at_other_broadenings_microohm_cm": {"0.05 eV": 224.0, "0.2 eV": 189.0, "0.4 eV": 182.0}, "notes_on_the_results": {"cautions": ["In this cell, the program found no broadening at which the conductivity is level at 300 K.", "Among the checked alloys that were calculated at 100 to 200 µΩ cm, one constant did as well as this method (22%), so a small difference from another such alloy may not be real."]}}, "density_of_states": {"method": "Our sums over the same levels, in r²SCAN without spin, by our plane-wave PAW DFT code, each broadened by exp(−x²/s²) with s = 0.15 eV, and counting both spins.", "known_error": "It wasn't checked against measurements. A measured Sommerfeld coefficient is larger than the bare one, by the electrons' coupling to vibrations and spins.", "at_the_fermi_level_per_ev_and_atom": 0.47}, "run_times": ["r²SCAN ground state and Kubo–Greenwood sums in our DFT code (100 atoms): 189 s on 16 vCPUs (AMD EPYC)."]}